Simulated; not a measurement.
{"what": "The passage of one Cu atom through monolayer 1H-MoSe₂ with one Mo vacancy.", "series": ["Metals through monolayer 1H-MoSe₂ with one Mo vacancy (the metal changes)", "Cu through openings in monolayer 1H-MoSe₂ (the opening changes)", "Cu through sheets with one metal vacancy (the sheet changes)"], "method": "Plane-wave PAW DFT in our DFT code, with a smooth cutoff about 450 eV, Gaussian smearing of 0.01 eV, a dipole correction and a search for lower electronic states at each minimum and top. Structures, and every value that names no other method, are from r²SCAN+rVV10 on Γ alone, at its own lattice constant. The values of HSE06+rVV10, rev-vdW-DF2, RPBE are single points at those structures, and not their own minima or saddles. HSE06's rVV10 has our DFT code's own fitted damping. RPBE has no dispersion. Each value under energies includes the change that r²SCAN+rVV10 gave on a Γ-centred 3×3 k-mesh. The periodic cell is neutral, with one guest, and the sheet free-standing, with no substrate, metal film or field. Energies are static, with no zero-point or thermal terms, and with collinear spin and no spin–orbit coupling.", "search": "The learned potential PET-MAD-S 1.6 proposed the structures: it dropped the atom on up to ten spots of each face (or of one, where they're alike) and put it at 16 random places in the sheet, all within 2.5 Å of the defect's middle, and relaxed 1 way through, of which 1 had its minima relaxed in DFT. The minima and tops given here were then relaxed in r²SCAN+rVV10, with every atom free and the cell fixed, the tops by a climbing elastic band. The atom was also dropped into the widest channel in r²SCAN+rVV10 itself. The path is the lowest over all those hops, which may be joined through copies by symmetry. Hops that looked far lower than the highest weren't climbed. No path was tried on which the atom stays behind in place of one of the sheet's, so a lower route may exist.", "lab_check": "The barriers are unchecked, as we found no measured one for a metal's passage through a known opening. Against related measurements, mostly on supported sheets or bulk crystals, r²SCAN+rVV10 missed two of our marks. Taking a top under the free atom's energy plus 0.3 eV as passable, it gave 4 of 5 reported outcomes (3 of them inferred with DFT's help), but not the only one that was blocked, Au at bilayer silica. For K on graphene it gave a binding 46% (0.46 eV) stronger, and a height just over 7% lower, than those on graphite, against marks of 25% and 7%. It met our marks on 6 bond lengths in graphene's holes (1.2% off on average; 4 are EXAFS fits of N-doped carbon powders) and on adatoms' sites and magnetism (5 of 6 right, but not Co's site).", "known_errors": "The search can miss a lower path or minimum. A second one, with other random starts and twice the effort, moved 5 of 58 random cases' barriers by over 0.1 eV: one down by 0.4 eV (53%), and four up by 8 to 14%. Another learned potential led DFT to a barrier over 0.1 eV lower in 2 of 27 (by 4 to 5%), and to such a deeper minimum in 1 of 28 (by 7% of its binding). Cells about twice as large moved 10 barriers by 0.05 eV on average (1.5% of their mean, but 45% of the smallest), and their binding energies by up to 7%, though the cases that depend most on the k-mesh weren't among them. In 4 cases VASP, on the same structures, differed by up to 0.02 eV in the barrier (at most 8%) and up to 0.13 eV in the binding energy (29% of that one).", "definitions": "A minimum counts if the guest has pulled none of the sheet's atoms from its place and lies within 3.3 Å of the defect's axis, or else only where no other was found. A landing is the lowest such one that an atom dropped from that side relaxed into, which can lie within the sheet, or at which the proposed paths stopped at over 2.2 Å from the middle on that side, if the way from there has the same top. A barrier is the path's top over that landing, so it leaves out the energy to get away again afterwards. The binding energy is the free atom's and the empty sheet's, less that of the deepest minimum that counts, which needn't lie on the path. A height is over the sheet's middle plane, as that lies about the atom. The solid metal is fcc Cu.", "empty_sheet": {"cell": "Mo26Se54", "unstrained_lattice_constant_A": 3.304, "faces_are_alike": true, "widest_straight_channel_radius_to_the_nuclei_A": 1.9, "cell_moment_muB": {"r²SCAN+rVV10": 4.0, "HSE06+rVV10": 4.0, "rev-vdW-DF2": 4.0, "RPBE": 4.0}, "highest_filled_and_lowest_empty_level_from_the_upper_vacuum_eV": {"r²SCAN+rVV10": [-5.33, -4.96], "HSE06+rVV10": [-5.62, -4.79]}, "about": "This is the lowest form that was found from starts near the plain cut. One whose atoms have hopped to other sites could be lower.", "largest_move_as_the_opening_relaxed_A": 0.11}, "free_atom_moment_muB": {"r²SCAN+rVV10": 1.0, "HSE06+rVV10": 1.0, "rev-vdW-DF2": 1.0, "RPBE": 1.0}, "outcome": "A negative barrier means that those single points put the top's structure under the landing's, so that they show no barrier at that structure. In r²SCAN+rVV10 the opening holds the atom 3.8 eV more tightly than the perfect sheet does, so getting away costs more than passing.", "energies": {"barrier_from_above_eV": {"r²SCAN+rVV10": 0.08, "HSE06+rVV10": -0.03, "rev-vdW-DF2": 0.07, "RPBE": 0.06}, "binding_energy_eV": {"r²SCAN+rVV10": 5.4, "HSE06+rVV10": 5.1, "rev-vdW-DF2": 4.52, "RPBE": 3.91}, "top_over_the_free_atom_eV": {"r²SCAN+rVV10": -5.17, "HSE06+rVV10": -4.85, "rev-vdW-DF2": -4.45, "RPBE": -3.81}, "top_over_the_deepest_minimum_eV": {"r²SCAN+rVV10": 0.22, "HSE06+rVV10": 0.25, "rev-vdW-DF2": 0.08, "RPBE": 0.1}, "deepest_minimum_over_the_solid_metal_eV": {"r²SCAN+rVV10": -1.26}, "top_over_the_solid_metal_eV": {"r²SCAN+rVV10": -1.04}, "deepest_minimum_over_an_adatom_on_the_perfect_sheet_eV": {"r²SCAN+rVV10": -3.78, "HSE06+rVV10": -3.83, "rev-vdW-DF2": -3.3, "RPBE": -3.24}, "top_over_an_adatom_on_the_perfect_sheet_eV": {"r²SCAN+rVV10": -3.55, "HSE06+rVV10": -3.58, "rev-vdW-DF2": -3.22, "RPBE": -3.14}}, "agreement": {"barrier_from_above": "The 4 functionals span 0.11 eV, and differ in sign.", "binding_energy": "The 4 functionals span 1.49 eV (28% of r²SCAN+rVV10's value), and agree on the sign.", "top_over_the_free_atom": "The 4 functionals span 1.36 eV (26% of r²SCAN+rVV10's value), and agree on the sign."}, "landing_from_above": {"height_A": 0.23, "nearest_neighbours_A": {"Se": [2.4, 2.41, 2.46, 2.47, 2.52], "Mo": [2.96, 2.97]}, "guest_hirshfeld_moment_muB": 0.34, "guest_bader_charge_e": 0.49, "largest_move_of_a_sheet_atom_A": 0.32, "cell_moment_muB": {"r²SCAN+rVV10": 3.0, "HSE06+rVV10": 3.0, "rev-vdW-DF2": 1.0, "RPBE": 3.0}, "about_the_moments": "On the finer k-mesh r²SCAN+rVV10 gives the cell 1.0 μB, so these moments, and the splitting of any levels, come partly from the coarser one.", "highest_filled_and_lowest_empty_level_from_the_upper_vacuum_eV": {"r²SCAN+rVV10": [-5.22, -4.96], "HSE06+rVV10": [-5.45, -4.88]}}, "deepest_minimum": {"height_A": -0.0, "nearest_neighbours_A": {"Se": [2.52, 2.52, 2.52, 2.53, 2.53, 2.53]}, "guest_hirshfeld_moment_muB": 0.55, "guest_bader_charge_e": 0.55, "largest_move_of_a_sheet_atom_A": 0.12, "cell_moment_muB": {"r²SCAN+rVV10": 5.0, "HSE06+rVV10": 5.0, "rev-vdW-DF2": 5.0, "RPBE": 5.0}, "highest_filled_and_lowest_empty_level_from_the_upper_vacuum_eV": {"r²SCAN+rVV10": [-5.32, -4.69], "HSE06+rVV10": [-5.62, -4.46]}}, "top_of_the_path": {"height_A": 0.0, "nearest_neighbours_A": {"Se": [2.44, 2.44, 2.44, 2.44], "Mo": [2.97, 2.97]}, "guest_hirshfeld_moment_muB": 0.36, "guest_bader_charge_e": 0.51, "largest_move_of_a_sheet_atom_A": 0.17, "cell_moment_muB": {"r²SCAN+rVV10": 3.0, "HSE06+rVV10": 5.0, "rev-vdW-DF2": 3.0, "RPBE": 3.0}, "about_the_moments": "On the finer k-mesh r²SCAN+rVV10 gives the cell 5.0 μB, so these moments, and the splitting of any levels, come partly from the coarser one.", "highest_filled_and_lowest_empty_level_from_the_upper_vacuum_eV": {"r²SCAN+rVV10": [-5.16, -5.0], "HSE06+rVV10": [-5.48, -4.88]}, "energy_of_bending_the_sheet_alone_eV": 0.15}, "path": {"about": "From above to below, in r²SCAN+rVV10, without the finer mesh. Energies count from the landing from above, and the images' include the smearing's entropy.", "steps": [{"minimum_eV": 0.0, "height_A": 0.23, "nearest_neighbours_A": {"Se": [2.4, 2.41, 2.46, 2.47, 2.52], "Mo": [2.96, 2.97]}}, {"hop": "climbed", "top_eV": 0.07, "images_height_A": [0.23, 0.13, 0.0, -0.13, -0.24], "images_eV": [0.0, 0.04, 0.07, 0.04, 0.0], "images_cell_moment_muB": [3.0, 3.0, 3.0, 3.0, 3.0]}, {"minimum_eV": 0.0, "height_A": -0.23, "nearest_neighbours_A": {"Se": [2.4, 2.41, 2.46, 2.47, 2.52], "Mo": [2.96, 2.97]}}], "crosses_this_far_from_the_axis_A": 0.5}, "structures": {"about": "Cartesian positions in Å, from r²SCAN+rVV10, of the guest and of 24 of the sheet's atoms about its way.", "cell": [[14.866, 8.583, 0.0], [-14.866, 8.583, 0.0], [0.0, 0.0, 17.0]], "empty": ["Mo 3.31 0.01 0.00", "Se 4.94 -0.96 1.66", "Se 4.94 -0.96 -1.66", "Se -3.25 1.88 1.64", "Se -3.25 1.88 -1.64", "Se 1.57 -0.91 1.59", "Se 1.57 -0.91 -1.59", "Mo -1.61 2.92 0.00", "Se 0.03 1.91 1.59", "Se 0.03 1.91 -1.59", "Mo 1.69 2.92 0.00", "Se 3.31 1.91 1.66", "Se 3.31 1.91 -1.66", "Se 1.66 4.81 1.67", "Se 1.66 4.81 -1.67", "Mo -1.68 -2.93 0.00", "Se 0.00 -3.82 1.66", "Se 0.00 -3.82 -1.66", "Mo 1.65 -2.88 0.00", "Se 3.30 -3.80 1.66", "Se 3.30 -3.80 -1.66", "Mo -3.33 -0.07 0.00", "Se -1.64 -0.98 1.59", "Se -1.64 -0.98 -1.59"], "landing_from_above": ["Cu 0.41 0.23 0.26", "Mo 3.36 -0.05 0.09", "Se 5.02 -0.98 1.71", "Se 4.96 -0.96 -1.63", "Se -3.31 1.87 1.62", "Se -3.29 1.94 -1.69", "Se 1.78 -1.05 1.77", "Se 1.62 -0.96 -1.53", "Mo -1.70 2.94 0.03", "Se -0.02 2.06 1.77", "Se -0.02 1.88 -1.52", "Mo 1.64 2.93 0.09", "Se 3.30 1.91 1.72", "Se 3.26 1.88 -1.57", "Se 1.66 4.84 1.71", "Se 1.65 4.77 -1.63", "Mo -1.68 -2.88 -0.12", "Se -0.04 -3.80 1.62", "Se 0.03 -3.82 -1.69", "Mo 1.70 -2.94 0.03", "Se 3.34 -3.86 1.69", "Se 3.34 -3.82 -1.66", "Mo -3.34 -0.01 -0.12", "Se -1.52 -0.88 1.43", "Se -1.80 -1.04 -1.86"], "deepest_minimum": ["Cu 0.00 0.01 0.00", "Mo 3.38 -0.01 0.00", "Se 4.98 -0.97 1.67", "Se 4.98 -0.97 -1.68", "Se -3.30 1.90 1.65", "Se -3.30 1.91 -1.65", "Se 1.67 -0.97 1.62", "Se 1.67 -0.97 -1.62", "Mo -1.68 2.94 0.00", "Se 0.00 1.94 1.62", "Se 0.00 1.94 -1.62", "Mo 1.68 2.93 0.00", "Se 3.30 1.90 1.65", "Se 3.30 1.91 -1.65", "Se 1.65 4.80 1.68", "Se 1.65 4.80 -1.67", "Mo -1.70 -2.92 0.00", "Se 0.00 -3.81 1.65", "Se 0.00 -3.81 -1.65", "Mo 1.71 -2.92 0.00", "Se 3.33 -3.83 1.68", "Se 3.33 -3.83 -1.68", "Mo -3.38 -0.01 0.00", "Se -1.68 -0.97 1.62", "Se -1.68 -0.97 -1.62"], "top_of_the_path": ["Cu 0.39 0.23 0.00", "Mo 3.35 -0.05 0.00", "Se 4.99 -0.97 1.67", "Se 4.99 -0.97 -1.67", "Se -3.30 1.90 1.65", "Se -3.30 1.90 -1.65", "Se 1.70 -1.00 1.65", "Se 1.70 -1.00 -1.65", "Mo -1.70 2.93 0.00", "Se -0.01 1.97 1.65", "Se -0.01 1.97 -1.65", "Mo 1.63 2.93 0.00", "Se 3.28 1.90 1.64", "Se 3.28 1.90 -1.64", "Se 1.65 4.81 1.67", "Se 1.65 4.80 -1.67", "Mo -1.68 -2.88 0.00", "Se 0.00 -3.81 1.65", "Se 0.00 -3.81 -1.65", "Mo 1.69 -2.93 0.00", "Se 3.33 -3.84 1.67", "Se 3.33 -3.84 -1.67", "Mo -3.33 -0.01 0.00", "Se -1.66 -0.96 1.66", "Se -1.66 -0.96 -1.65"]}, "run_times": ["relaxation with r²SCAN+rVV10 in our DFT code (3 atoms): 7 s on 8 vCPUs (AMD EPYC).", "starting structures, relaxed by the learned potential PET-MAD-S 1.6 (80 atoms): 45 s on 4 vCPUs (AMD EPYC).", "r²SCAN+rVV10 relaxations in our DFT code, with searches for lower electronic states, 27 runs (80 to 81 atoms): 198 to 739 s each on 16 vCPUs (AMD EPYC).", "a search for resting places and paths, by the learned potential PET-MAD-S 1.6 (81 atoms): 178 s on 8 vCPUs (AMD EPYC).", "r²SCAN+rVV10 climbing elastic band in our DFT code, with a search for lower electronic states at its top (81 atoms): 876 s on 16 vCPUs (AMD EPYC).", "single points in our DFT code, with searches for lower electronic states, by r²SCAN+rVV10, rev-vdW-DF2, RPBE, 5 runs (1 to 81 atoms): 31 to 1,773 s each on 16 vCPUs (AMD EPYC).", "HSE06+rVV10 single point in our DFT code, started from r²SCAN+rVV10's, with searches for lower electronic states, 5 runs (1 to 81 atoms): 22 to 98 s each on one H200.", "single points in our DFT code, with searches for lower electronic states, by r²SCAN+rVV10 (80 atoms): 390 s on 16 vCPUs (AMD EPYC).", "r²SCAN+rVV10 relaxation of the solid metal in our DFT code (1 atoms): 8 s on 8 vCPUs (AMD EPYC)."]}